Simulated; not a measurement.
{"formula": "Sc4Ni2GaGe4", "space_group": "C2/m", "property": "optical response and colour of a metal", "method": {"name": "r²SCAN", "program": "dft", "known_error": "In our tests on 21 metals, its reflectance near 633 nm missed the measured one by 4 percentage points in the median, but by 19 to 28 in copper, TiN and AuAl₂, and in an earlier test by 38 in VN."}, "notes": ["The spectrum is that of independent particles, without local fields or spin–orbit coupling. The free electrons' damping isn't calculated, but taken as 0.1 eV. The transitions between bands are smeared by 0.1 eV, and their lifetimes, which would smooth peaks and dips, are left out.", "A reflectance is a flat surface's at normal incidence, and the colour is that of its mirror reflection in daylight. They and ε are means over polarisations. The film is free-standing and has that mean ε, and the sunlight is AM1.5G. The sphere is far smaller than the wavelength, and a value for a range is a mean over photon energy.", "The lowest plasmon is taken as the first energy at which ε₁ rises through zero with an ε₂ under 2, or under 5 if that zero is sharp. The strongest peak of energy loss can lie far higher. Over 8 eV ε₁ often grazes zero, so the plasmon can be many eV wide, and another zero could have counted. Its energy hasn't been tested against measurement."], "values": {"unscreened_plasma_energy_of_free_electrons_eV": 2.16, "least_unscreened_plasma_energy_over_polarisations_eV": 1.55, "polarisation_of_plasmon_and_onset": "in the direction in which the crystal conducts best", "lowest_plasmon_eV": 16.52, "interband_onset_eV": null, "reflectance_percent": {"450 nm": 48, "550 nm": 50, "633 nm": 52, "650 nm": 51}, "permittivity_at_633_nm": {"ε1": 4.2, "ε2": 22}, "interband_ε2": {"0.5 eV": 47, "0.75 eV": 26, "1 eV": 29, "1.25 eV": 29, "1.5 eV": 24, "2 eV": 21, "3 eV": 15, "5 eV": 9.3}, "colour_CIELAB": {"L*": 76, "a*": 0, "b*": 3, "C*": 3}, "sunlight_absorbed_by_an_opaque_piece_percent": 47, "daylight_through_a_10_nm_film_percent": 24, "width_of_hyperbolic_range_eV": 0.0, "absorption_of_a_small_sphere_in_water_um2_per_um3": {"400 to 700 nm": 13, "700 to 1350 nm": 4.5}, "mean_interband_ε2_from_800_to_2500_nm": 29}, "structure": {"cell": {"a": 14.511, "b": 3.999, "c": 6.656, "beta": 107.88}, "sites": [["Sc", "4i", 0.3461, 0, 0.0652], ["Sc", "4i", 0.4147, 0, 0.6214], ["Ni", "4i", 0.2229, 0, 0.6204], ["Ga", "2a", 0, 0, 0], ["Ge", "4i", 0.068, 0, 0.6648], ["Ge", "4i", 0.1946, 0, 0.2431]], "relaxed_in": "r²SCAN", "starting_structure": "a guess, made by putting other elements into another crystal's structure, and relaxing or resizing it with learned potentials"}, "ground_state": {"method": "r²SCAN", "program": "dft", "energy_above_hull_meV_per_atom": 4, "magnetic_order": "none"}, "notes_on_the_results": {"notes": ["The free electrons' plasma energy is 2.16 eV (2.6 along b, 2.2 at 51° from a and 1.6 at 34° from c). The plasmon is given for light polarised in the direction in which the crystal conducts best. That polarisation's ε₁ first rises through zero at 0.68 eV, but with an ε₂ of 31 that is too damped to count as a plasmon. The lowest zero that is sharp, or has little loss, is the plasmon at 16.52 eV.", "Up to 8 eV, the mean ε₂ of the transitions between bands has a local peak of 33 at 1.1 eV. For light polarised in the direction in which the crystal conducts best, the ε₂ of the transitions between bands is already over 1 at 0.3 eV, the lowest energy that is looked at, so no onset is given. A clear window, in which it stays under 1 just above the plasmon, is looked for only where the plasmon lies under 5 eV.", "At 633 nm, by axis, ε is 0.14 + 25i at 8° from a, 4.1 + 22i nearly perpendicular to the ab plane and 8.3 + 17i along b. Depending on the polarisation, the reflectance runs from 46 to 59%, a contrast of 13 points.", "The absorption of a small sphere of it in water has no strong, clear peak between 0.5 and 5 eV, but rises to 55 μm² per μm³ by 5 eV. The sphere's plasmon needs ε₁ near −3.5 and a small ε₂.", "From 3.18 eV to 3.75 eV, ε₁ is negative for one polarisation and positive for another, and that is the widest of several such stretches. But to count as hyperbolic it has to be larger in size than ε₂ in both, and no such range is 0.05 eV wide. Within that stretch it comes nearest at 3.40 eV, where ε is −1.3 + 13i nearly perpendicular to the bc plane and 2.0 + 12i along b."]}, "run_times": {"this_property": ["r²SCAN single point with independent-particle optics (11 atoms, 384 k-points, 160 bands, k·p interpolation between the k-points): 64 s on 16 vCPUs (AMD EPYC)."]}}